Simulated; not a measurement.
{"formula": "LaCuOSe", "space_group": "P4/nmm", "property": "relaxed structure and ground state", "method": {"name": "r²SCAN+D3", "program": "dft", "in_general": "The crystal is relaxed with density functional theory in a plane-wave PAW code, using r²SCAN+D3, with spin. That is r²SCAN, a meta-GGA functional, with the D3(BJ) correction for dispersion forces. DFT starts from a learned potential's guess (PET-MAD or PET-OMat) where that lies near the starting structure, and from the starting structure too where the guess goes far. A few collinear magnetic orders are tried wherever a moment survives, and the relaxation keeps the starting symmetry unless such an order lowers it. All this is at 0 K, for perfectly ordered crystals, without zero-point energy, spin–orbit coupling or a Hubbard U. D3 adds an attraction between pairs of atoms, whose strength goes by their elements and their numbers of neighbours. It is used with Becke–Johnson damping and without its three-body term. D4 has one, but its pair terms differ too, since they depend on charges and have other fitted numbers. In the binding between layers, chains or molecules, that difference outweighed the triples in about half of 38 crystals that we compared. For some elements the pairs' strength can change abruptly with the number of neighbours, which put steps of up to 75 meV per atom in the energies of their measured crystals as we scaled the cells. Such steps turned up with Cr, Mn, Fe, Co, Ni, Ge, Mo, Tc, Ru, Pd, In, Sn, W, Re, Tl and Pb, though seldom with some of them."}, "values": {"volume_Å3_per_atom": 17.79, "density_g_per_cm3": 6.94, "formation_energy_eV_per_atom": -2.241, "band_gap_eV": 1.82, "least_direct_gap_eV": 1.82, "magnetic_order": "none"}, "structure": {"origin_choice": 2, "cell": {"a": 4.038, "c": 8.73}, "sites": [["La", "2c", 0.25, 0.25, 0.3582], ["Cu", "2a", 0.75, 0.25, 0], ["O", "2b", 0.75, 0.25, 0.5], ["Se", "2c", 0.25, 0.25, 0.8324]], "relaxed_in": "r²SCAN+D3", "starting_structure": "a measured one from the Crystallography Open Database", "before_relaxation": {"space_group": "P4/nmm", "origin_choice": 2, "cell": {"a": 4.067, "c": 8.798}, "sites": [["La", "2c", 0.25, 0.25, 0.3602], ["Cu", "2a", 0.75, 0.25, 0], ["O", "2b", 0.75, 0.25, 0.5], ["Se", "2c", 0.25, 0.25, 0.8302]]}}, "measured": ["Measured at an unlisted temperature: a = 4.067 Å and c = 8.798 Å (Ueda and Hosono, Thin Solid Films 411, 115, 2002; COD 1532344). The relaxed volume is 2.2% smaller. In the measured cell, the relaxed fractional coordinates put every atom within 0.02 Å of its measured place."], "notes_on_the_results": {"notes": ["Relaxed LaCuOSe: space group P4/nmm, 8 atoms in the primitive cell, 17.79 Å³ per atom, 6.94 g/cm³", "Neighbours: La has 4 O at 2.37 Å and 4 Se at 3.30 Å [1 more Se at 4.14 Å]. Cu has 4 Se at 2.49 Å and 4 Cu at 2.86 Å [CuSe₄ tetrahedron]. O has 4 La at 2.37 Å. Se has 4 Cu at 2.49 Å and 4 La at 3.30 Å. The shortest La–Cu distance is 3.72 Å and La–La 3.78 Å.", "Formation energy: −2.241 eV per atom, from double hcp La (space group P6_3/mmc), fcc Cu (space group Fm-3m), O₂ molecules and trigonal Se (space group P3_121).", "Magnetism: no moments survive from a start with parallel spins.", "Band gap (r²SCAN+D3): 1.82 eV, direct, at Γ."]}, "run_times": {"this_calculation": ["r²SCAN+D3 single point, 2 runs (8 atoms): 9 s (64 k-points, spin-polarised) and 11 s (294 k-points) on 4 vCPUs (AMD EPYC).", "r²SCAN+D3 relaxation (8 atoms, 64 k-points, 6 steps): 10 s on 4 vCPUs (AMD EPYC).", "r²SCAN+D3 single point with band energies, 2 runs (8 atoms, 64 k-points): 7 s (bands at 63 k-points) and 9 s (bands at 3 k-points) on 4 vCPUs.", "s-dftd3, D3 dispersion energies at several volumes (8 atoms): 1 s on 4 vCPUs (AMD EPYC).", "Together these used 3.1 vCPU-minutes."]}}